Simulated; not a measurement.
{"material": "amorphous In₆₅Sn₃₅ oxide", "nominal_atomic_percent": {"In": 24.3, "O": 62.62, "Sn": 13.08}, "how_its_cells_were_made": "The learned potential PET-MAD-S 1.6 cooled 6 melts of about 99 atoms (starting temperature 3600 to 4200 K) at 80 to 92 K/ps, with its pressure corrected to DFT's, to 45% of their starting temperature, and then to 300 K in a few ps. VASP, in r²SCAN+rVV10 without spin, then relaxed each glass's atoms and volume at 0 K. Springs kept the hot anions from pairing. So fast a quench leaves more disorder than a real glass has, and the composition may really crystallise or unmix.", "cell": "Number 3 of 6. One cell's values scatter about the glass's.", "atoms_in_the_cell": {"In": 24, "O": 62, "Sn": 13}, "structure": {"method": "A learned potential's quench, last relaxed in r²SCAN+rVV10 by our DFT code.", "cubic_cell_side_angstrom": 10.952, "positions_angstrom": {"In": [[7.24, 1.38, 9.16], [5.65, 6.26, 5.57], [4.44, 9.36, 5.04], [4.6, 6.03, 10.62], [9.28, 2.21, 1.13], [7.94, 3.61, 3.77], [1.72, 0.65, 4.44], [3.77, 3.27, 9.15], [9.49, 0.99, 4.89], [2.9, 7.87, 1.72], [10.2, 7.38, 2.75], [6.69, 7.89, 2.15], [5.9, 2.9, 1.08], [0.84, 9.75, 6.81], [0.02, 1.1, 9.08], [8.04, 8.58, 4.99], [3.05, 7.44, 8.01], [1.46, 5.58, 10.0], [4.05, 0.1, 2.06], [1.16, 3.57, 6.66], [3.74, 3.37, 4.02], [10.55, 8.23, 9.99], [4.02, 1.15, 6.99], [9.57, 4.27, 8.67]], "O": [[6.02, 5.37, 7.48], [5.79, 7.35, 9.42], [1.41, 7.58, 9.26], [2.73, 10.43, 6.0], [8.29, 6.68, 1.82], [9.61, 0.15, 0.82], [10.13, 8.56, 7.3], [2.07, 9.5, 0.69], [8.44, 1.34, 2.99], [6.07, 10.94, 2.87], [1.14, 0.9, 10.88], [6.13, 7.88, 4.26], [9.88, 3.2, 4.52], [9.07, 0.3, 8.79], [2.35, 3.95, 2.52], [10.63, 8.63, 1.15], [0.17, 2.56, 2.01], [7.56, 2.07, 5.38], [3.07, 1.08, 8.86], [3.88, 1.18, 4.0], [5.53, 2.25, 8.21], [8.02, 2.99, 8.05], [7.01, 9.36, 0.62], [10.42, 5.29, 2.33], [3.84, 9.13, 8.94], [7.91, 3.85, 1.66], [7.22, 8.04, 6.93], [4.97, 7.62, 1.04], [9.83, 3.53, 10.62], [3.96, 7.54, 6.05], [8.53, 8.23, 9.34], [1.49, 7.4, 3.24], [9.68, 7.27, 4.8], [5.2, 4.08, 10.53], [3.65, 9.25, 3.16], [2.0, 3.56, 10.33], [1.43, 7.65, 6.32], [1.68, 2.77, 4.76], [6.58, 10.34, 8.73], [10.93, 10.58, 3.59], [2.0, 0.72, 2.31], [3.39, 5.58, 8.87], [8.45, 10.36, 5.94], [2.74, 6.18, 0.61], [0.5, 5.3, 7.8], [5.82, 2.98, 3.16], [3.97, 2.02, 1.06], [0.88, 10.14, 8.89], [5.5, 10.89, 5.91], [3.04, 3.1, 7.21], [7.91, 5.32, 9.9], [0.25, 0.65, 6.09], [5.04, 2.74, 5.67], [8.32, 9.14, 2.98], [7.24, 1.43, 0.35], [10.46, 6.16, 10.49], [10.8, 2.73, 7.96], [7.07, 4.79, 5.18], [8.91, 5.79, 7.32], [3.93, 5.43, 4.51], [0.87, 5.29, 5.12], [4.47, 10.54, 0.06]], "Sn": [[7.83, 10.73, 1.8], [0.44, 10.49, 1.6], [2.37, 6.64, 4.82], [9.05, 5.25, 0.64], [6.59, 3.5, 6.79], [8.32, 9.62, 7.84], [2.0, 2.5, 1.07], [0.48, 3.96, 3.46], [10.54, 6.66, 6.55], [5.63, 9.22, 10.1], [2.66, 10.45, 9.96], [5.93, 1.28, 4.44], [7.42, 6.63, 8.46]]}}, "density": {"method": "The volume that VASP's r²SCAN+rVV10 gave after the learned potential's quench.", "known_error": "It was 4% from the measured density (root mean square) in 45 oxide glasses and dense films.", "g_per_cm3": 6.69}, "thermal_conductivity": {"method": "Calculated by the harmonic theory of Allen and Feldman, in r²SCAN+rVV10 without spin, by our plane-wave PAW DFT code. That relaxed the cell's atoms again at its volume, to 0.003 eV/Å, and found its force constants by perturbation theory, at 500 eV and Γ. They were interpolated to 4×4×4 wavevectors, with the long-ranged forces of the Born charges. A mode's diffusivity sums its couplings to the others by the heat flux, and we gave that sum's delta function a Gaussian's standard deviation of 1.1 meV, which is four spacings of the lower half of the modes. The modes have Bose–Einstein statistics, and the structure is frozen at every temperature. Anharmonicity, the long free paths of sound waves, any electrons' heat and a film's interfaces are left out.", "known_error": "It usually reads low, and it failed its check on films. For about 55 bulk oxide glasses at room temperature, it gave a median 0.8 of the measured value, and 0.65 to 1.1 for eight in ten. About a quarter of those were measured as diffusivities, which we multiplied by our own heat capacities. For 19 oxide and nitride films the median was 0.8 too, but that range was 0.5 to 1.6, and it predicted the changes between one laboratory's films no better than assuming none. In–Zn and In–Ga–Zn oxides read 0.45 to 0.75, and no oxide of Hf or Zr could be checked. Other temperatures are nearly unchecked, and the cold values can be much lower still, as Si₃N₄'s was at 100 K.", "at_300_k_w_per_m_k": 0.77, "along_x_y_and_z_at_300_k_w_per_m_k": [0.758, 0.791, 0.762], "by_temperature_w_per_m_k": {"100 K": 0.428, "150 K": 0.562, "200 K": 0.658, "250 K": 0.724, "300 K": 0.77, "400 K": 0.827, "500 K": 0.857, "600 K": 0.875}}, "dielectric_response": {"method": "Perturbation theory in r²SCAN+rVV10 by our DFT code, on a shifted 2×2×2 mesh, with the ions' part from the harmonic modes at Γ. One soft mode can dominate that part in a cell.", "known_error": "These weren't themselves checked against measurements. In 356 oxide cells both constants were a median 2% above those of a method in VASP, whose static constant erred by about 25% against measured oxides. That one was 1.6 to 1.8 times too high for five of nine films with much La or Zr, and only 0.4 to 0.6 of the four highest measured constants, those of Nb₂O₅, SrTa₂O₆, LaLuO₃ and a bismuth borate.", "electronic_dielectric_constant": 4.4, "static_dielectric_constant": 15.0, "mean_born_charges_e": {"In": 3.27, "O": -2.12, "Sn": 4.04}}, "run_times": ["r²SCAN+rVV10 relaxation, perturbation theory with a field and Allen–Feldman sums in our DFT code (99 atoms): 635 s on 16 vCPUs (AMD EPYC)."]}